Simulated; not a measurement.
{"formula": "YbGa2Ge3", "space_group": "Cmc2_1", "property": "optical response and colour of a metal", "method": {"name": "r²SCAN", "program": "dft", "known_error": "In our tests on 21 metals, its reflectance near 633 nm missed the measured one by 4 percentage points in the median, but by 19 to 28 in copper, TiN and AuAl₂, and in an earlier test by 38 in VN."}, "notes": ["The spectrum is that of independent particles, without local fields or spin–orbit coupling. The free electrons' damping isn't calculated, but taken as 0.1 eV. The transitions between bands are smeared by 0.1 eV, and their lifetimes, which would smooth peaks and dips, are left out.", "A reflectance is a flat surface's at normal incidence, and the colour is that of its mirror reflection in daylight. They and ε are means over polarisations. The film is free-standing and has that mean ε, and the sunlight is AM1.5G. The sphere is far smaller than the wavelength, and a value for a range is a mean over photon energy.", "Correlation, which makes the electrons of a narrow f band heavier, is left out, so the real plasma energies are probably lower. r²SCAN misplaces the f levels of Yb, so the transitions from or to them are unreliable.", "The lowest plasmon is taken as the first energy at which ε₁ rises through zero with an ε₂ under 2, or under 5 if that zero is sharp. The strongest peak of energy loss can lie far higher. Over 8 eV ε₁ often grazes zero, so the plasmon can be many eV wide, and another zero could have counted. Its energy hasn't been tested against measurement.", "The remaining notes are on the crystal's structure and ground state.", "r²SCAN binds trivalent Yb too weakly, by about 0.6 eV for each Yb atom beyond its usual error, and divalent YbCl₂ by 0.4, in our tests against measurement. It also puts Yb's filled 4f levels too high, which narrows the gap of a compound of divalent Yb or closes it."], "caution": "The crystal's structure or ground state is in some doubt; see the notes after the results.", "structure": {"cell": {"a": 4.178, "b": 23.065, "c": 10.66}, "sites": [["Yb", "4a", 0, 0.0181, 0], ["Yb", "4a", 0, 0.301, 0.1845], ["Ga", "4a", 0, 0.1136, 0.4989], ["Ga", "4a", 0, 0.1511, 0.1271], ["Ga", "4a", 0, 0.2505, 0.8713], ["Ga", "4a", 0, 0.4852, 0.7454], ["Ge", "4a", 0, 0.0697, 0.2769], ["Ge", "4a", 0, 0.1406, 0.8938], ["Ge", "4a", 0, 0.222, 0.4787], ["Ge", "4a", 0, 0.294, 0.6587], ["Ge", "4a", 0, 0.4129, 0.3333], ["Ge", "4a", 0, 0.4281, 0.0945]], "relaxed_in": "r²SCAN", "starting_structure": "a measured one from the Crystallography Open Database"}, "values": {"unscreened_plasma_energy_of_free_electrons_eV": 1.22, "least_unscreened_plasma_energy_over_polarisations_eV": 0.76, "polarisation_of_plasmon_and_onset": "along a", "lowest_plasmon_eV": 14.89, "interband_onset_eV": null, "reflectance_percent": {"450 nm": 54, "550 nm": 49, "633 nm": 46, "650 nm": 46}, "permittivity_at_633_nm": {"ε1": 20, "ε2": 15}, "interband_ε2": {"0.5 eV": 14, "0.75 eV": 11, "1 eV": 14, "1.25 eV": 12, "1.5 eV": 11, "2 eV": 15, "3 eV": 28, "5 eV": 8.9}, "colour_CIELAB": {"L*": 75, "a*": 0, "b*": -5, "C*": 5}, "sunlight_absorbed_by_an_opaque_piece_percent": 53, "daylight_through_a_10_nm_film_percent": 20, "width_of_hyperbolic_range_eV": 0.0, "absorption_of_a_small_sphere_in_water_um2_per_um3": {"400 to 700 nm": 6.1, "700 to 1350 nm": 2.9}, "mean_interband_ε2_from_800_to_2500_nm": 12}, "ground_state": {"method": "r²SCAN", "program": "dft", "energy_above_hull_meV_per_atom": 0, "magnetic_order": "none"}, "notes_on_the_results": {"notes": ["The free electrons' plasma energy is 1.22 eV (1.6 along a, 0.8 along b and 1.2 along c). The plasmon is given for light polarised along a, where the crystal conducts best. That polarisation's ε₁ first rises through zero at 0.44 eV, but with an ε₂ of 25 that is too damped to count as a plasmon. The lowest zero that is sharp, or has little loss, is the plasmon at 14.89 eV.", "Up to 8 eV, the mean ε₂ of the transitions between bands has a local peak of 29 at 3.1 eV. For light polarised along a, the ε₂ of the transitions between bands is already over 1 at 0.3 eV, the lowest energy that is looked at, so no onset is given. A clear window, in which it stays under 1 just above the plasmon, is looked for only where the plasmon lies under 5 eV.", "At 633 nm, depending on the polarisation, it reflects 45% along a, 49% along b and 46% along c, a contrast of 4 points.", "The absorption of a small sphere of it in water has no strong, clear peak between 0.5 and 5 eV, but rises to 52 μm² per μm³ by 5 eV. The sphere's plasmon needs ε₁ near −3.5 and a small ε₂.", "From 3.24 eV to 3.42 eV, ε₁ is negative for one polarisation and positive for another, and that is the widest of several such stretches. But to count as hyperbolic it has to be larger in size than ε₂ in both, and no such range is 0.05 eV wide. Within that stretch it comes nearest at 3.37 eV, where ε is 2.0 + 30i along a, −1.5 + 25i along b and −0.83 + 27i along c.", "The remaining notes are on the crystal's structure and ground state.", "Spin–orbit coupling takes the ground state's density of states at the Fermi level from 0.18 to 1.07 per eV per atom. So large a change may come from a sharp peak, and is then unreliable."]}, "run_times": {"this_property": ["r²SCAN single point with independent-particle optics (24 atoms, 144 k-points, 72-point k-mesh for the optics, 351 bands, k·p interpolation between the k-points): 3.3 min on 16 vCPUs (AMD EPYC)."]}}